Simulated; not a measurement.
{"formula": "Ca2BiSbO6", "space_group": "R-3", "property": "dielectric response", "method": {"name": "r²SCAN perturbation theory, at 0 K", "program": "dft", "known_error": "In our tests of r²SCAN on salts of Pb or Bi, without spin–orbit coupling, the static permittivity was typically 17% from the measured one and up to 68% (12 crystals), and no electronic permittivity under 10 was compared with a measurement."}, "notes": ["The indices and the reflectance, at normal incidence, hold well below the gap and above the vibrations, and the polarisability is by Clausius and Mossotti's relation. A single permittivity is a mean over directions, and the single index and the reflectance follow from the mean electronic permittivity. The principal indices are listed lowest first, and the birefringence is their spread.", "Tensors have x along a and y in the plane of a and b, and a Born tensor is that of the atom at its site's listed position, with a row for each direction of the field.", "The listed frequencies are harmonic, at Γ and transverse, with each degenerate set given once. Stability away from Γ wasn't calculated.", "The remaining notes are on the crystal's structure and ground state.", "With spin–orbit coupling a gap in r²SCAN is usually too narrow, so it needn't be nearer the real one than the gap without."], "caution": "Some of these results are doubtful; see the notes after them.", "structure": {"cell": {"a": 5.875, "c": 14.126}, "sites": [["Ca", "6c", 0, 0, 0.2755], ["Bi", "3a", 0, 0, 0], ["Sb", "3b", 0, 0, 0.5], ["O", "18f", 0.0304, 0.287, 0.5842]], "relaxed_in": "r²SCAN", "starting_structure": "a calculated one from the Alexandria database"}, "values": {"static_permittivity": 23.1, "electronic_permittivity": 4.51, "ionic_permittivity": 18.6, "refractive_index": 2.12, "principal_refractive_indices": [2.054, 2.157, 2.157], "birefringence": 0.103, "reflectance_below_the_gap": 0.129, "electronic_polarisability_Å3_per_formula_unit": 18.1, "static_permittivity_tensor": [[24.4, 0, 0], [0, 24.4, 0], [0, 0, 20.5]], "electronic_permittivity_tensor": [[4.65, 0, 0], [0, 4.65, 0], [0, 0, 4.22]], "born_charges_e": [{"site": "Ca", "mean": 2.4, "tensor": [[2.54, 0.02, 0], [-0.02, 2.54, 0], [0, 0, 2.13]]}, {"site": "Bi", "mean": 4.67, "tensor": [[5.19, -0.51, 0], [0.51, 5.19, 0], [0, 0, 3.62]]}, {"site": "Sb", "mean": 5.45, "tensor": [[5.12, 1.13, 0], [-1.13, 5.12, 0], [0, 0, 6.1]]}, {"site": "O", "mean": -2.49, "tensor": [[-1.96, -0.01, 0.11], [0.21, -3.17, -1.02], [0.02, -1.01, -2.33]]}], "infrared_active_frequencies_cm-1": [123, 133, 170, 186, 256, 302, 323, 362, 531, 556], "permittivity_that_each_adds": [0.22, 8.16, 3.65, 1.18, 0.02, 0.28, 0.87, 2.9, 0.88, 0.41], "other_optical_frequencies_cm-1": [164, 165, 266, 330, 370, 422, 530, 677], "highest_polar_longitudinal_frequency_cm-1": 679}, "ground_state": {"method": "r²SCAN", "program": "dft", "energy_above_hull_meV_per_atom": 56, "magnetic_order": "none"}, "notes_on_the_results": {"notes": ["The k-mesh may be coarse for the vibrations. It wasn't refined further, since a small error in their forces would change the static permittivity by under 4%.", "Of the 18.6 that the ions add to the mean permittivity, 8.16 comes from the vibration at 133 cm⁻¹ (kinetic energy 50% Bi, 31% O and 18% Sb), 3.65 from that at 170 cm⁻¹ (48% Ca and 47% O) and 2.90 from that at 362 cm⁻¹ (69% O and 20% Sb). The lowest vibration that adds 0.1 or more is at 123 cm⁻¹ (55% Bi and 27% Ca), and adds 0.22. The polar vibrations' mean frequency, weighted by what each adds and taken over inverse squares, is 166 cm⁻¹.", "The lowest optical vibration's kinetic energy is 55% Bi and 27% Ca, and the highest one's 100% O.", "The structure's symmetry forbids piezoelectricity.", "The remaining notes are on the crystal's structure and ground state.", "Without spin–orbit coupling, a wide gap in r²SCAN of an oxide of Bi is typically within about 10% of the measured edge of absorption."]}, "run_times": {"this_property": ["r²SCAN DFPT Γ-point phonons, permittivity and Born charges with their ground state (10 atoms, 4×4×4 k-mesh, further k-points of its own for the field's response): 28 s on 16 vCPUs (Intel Xeon)."]}}